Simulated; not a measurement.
{"formula": "GaSBr", "space_group": "Pca2_1", "property": "one free layer's structure and bands, and the energy to peel it off the crystal", "method": {"name": "r²SCAN+rVV10, with HSE06 for the gap that is marked so", "program": "dft", "known_error": "In our tests its exfoliation energies lay within the wide scatter of measurements for three crystals and 35% under the one measurement for a fourth, the gaps of 11 monolayers were on average a fifth narrower than tunnelling spectra give on a substrate (which itself narrows them), and the ionisation energies of three dichalcogenides were within 0.15 eV of the usual values on a substrate, so that with the narrow gaps their affinities came out 0.4 to 0.6 eV too large, while wide-gap BN's ionisation energy was 1.5 eV too small. Those tests were all without HSE06."}, "notes": ["The layer's values leave out spin–orbit coupling.", "The shortest contact between the crystal's layers is Br–Br.", "The layer was relaxed with about 14 Å of vacuum between its images, keeping its symmetry, and wasn't tested for distortions or unstable vibrations. Its cell is converged to about 0.3% by its stress, with any steps made between relaxations in fixed cells.", "The space group and the ground state are the bulk crystal's, as are the sizes of the errors in the later notes, though their warnings about the method hold for the layer too.", "The remaining notes are on the crystal's structure and ground state.", "The gap in r²SCAN+rVV10 is typically 20 to 30% too narrow, by our tests."], "caution": "Some of these results are doubtful; see the notes after them.", "values": {"exfoliation_energy_meV_per_Å2": 12.8, "exfoliation_energy_meV_per_atom": 41, "layer_band_gap_eV": 3.63, "layer_gap_is_direct": true, "layer_valence_top_at": "Γ", "layer_conduction_bottom_at": "Γ", "layer_band_gap_hse06_eV": 4.33, "layer_ionisation_energy_eV": 7.53, "layer_electron_affinity_eV": 3.9, "layer_magnetic_order": "none", "layer_thickness_between_outermost_nuclei_Å": 5.94, "layer_strain_when_freed_percent": {"least": -0.4, "greatest": -0.2}, "layer_spacing_in_the_crystal_Å": 8.06, "shortest_contact_between_layers_Å": 3.84}, "structure": {"free_layer": {"layer_group_in_its_standard_setting": "pb2_1a", "cell": {"a": 6.03, "b": 6.38, "gamma": 90.0}, "columns": ["element", "x", "y", "height_Å"], "atoms": [["Ga", 0.0566, 0.4168, -0.993], ["Ga", 0.5566, 0.0832, -0.993], ["Ga", 0.0566, 0.9168, 0.993], ["Ga", 0.5566, 0.5832, 0.993], ["S", 0.4406, 0.4282, -0.96], ["S", 0.9406, 0.0718, -0.96], ["S", 0.4406, 0.9282, 0.96], ["S", 0.9406, 0.5718, 0.96], ["Br", 0.4377, 0.9477, -2.97], ["Br", 0.9377, 0.5523, -2.97], ["Br", 0.4377, 0.4477, 2.97], ["Br", 0.9377, 0.0523, 2.97]], "relaxed_in": "r²SCAN+rVV10"}, "bulk_crystal": {"cell": {"a": 6.395, "b": 8.06, "c": 6.055}, "sites": [["Ga", "4a", 0.0835, 0.1201, 0], ["S", "4a", 0.0728, 0.1215, 0.3828], ["Br", "4a", 0.06, 0.6388, 0.3763]], "relaxed_in": "r²SCAN+rVV10", "starting_structure": "a calculated one, made by putting other elements into a structure from the Materials Project or the Crystallography Open Database and relaxing it with the learned potential PET-OMat"}}, "ground_state": {"method": "r²SCAN+rVV10", "program": "dft", "energy_above_hull_meV_per_atom": 0, "magnetic_order": "none"}, "notes_on_the_results": {"notes": ["Where the edges lie is less sure than the gap, since other valleys may come close.", "In HSE06, by the DFT code, at the same positions and without spin–orbit coupling, the layer's gap is 4.33 eV, direct or nearly so. The crystal's gap in HSE06 is 3.87 eV.", "The remaining notes are on the crystal's structure and ground state.", "The crystal's relaxation moved far from the starting structure."]}, "run_times": {"this_property": ["r²SCAN+rVV10 single point, 8 runs (12 atoms): from 15 s to 18 s (both of those: 4×4×4 k-mesh) on 4 vCPUs (AMD EPYC), summing to 2.2 min.", "r²SCAN+rVV10 relaxation in a fixed cell, 4 runs (12 atoms, 16 k-points, cell with vacuum): from 10 s to 14 s (both of those: 4 steps) on 16 vCPUs, summing to 47 s.", "r²SCAN+rVV10 single point with band energies (12 atoms, 16 k-points, bands at 48 k-points, cell with vacuum): 17 s on 16 vCPUs (Intel Xeon).", "r²SCAN+rVV10 single point with band energies (12 atoms, 16 k-points, bands at 4 k-points, cell with vacuum): 21 s on 4 vCPUs (AMD EPYC).", "HSE06 single point with band energies, 2 runs (12 atoms): 14 s (3×3×3 k-mesh, bands at 3 k-points) and 27 s (9 k-points, bands at 2 k-points, cell with vacuum) on 16 vCPUs.", "Together these used 38 vCPU-minutes."]}}